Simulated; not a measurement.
{"formula": "Y6NiI10", "space_group": "P-1", "property": "relaxed structure and formation energy", "method": {"name": "r²SCAN+rVV10", "program": "our DFT code", "known_error": "On compounds with a large volume per atom in our tests, it missed measured formation enthalpies by 0.06 eV per atom and volumes by 1.7% on average. Its competing phases and elements may have used any of our builds. Put on one zero, their energies agreed within 0.13 meV per atom in nine of ten, but about one magnetic run in fifty ended in another state."}, "notes": ["The values with spin–orbit coupling rest on a further run, with no atom moved. All the others leave it out. In our tests on six compounds, our DFT code and VASP differed by 0.01 eV per atom on average in the coupling's effect on the formation energy.", "The hull is built from a list of measured and predicted phases of these elements, in the same method. Most of those were relaxed by a learned potential and then loosely by DFT, which in a few left the potential's cell as it was.", "In our tests the cohesive energies of 22 transition metals missed by 0.4 eV per atom on average, and a compound carries its elements' errors in proportion.", "A label such as Y1 counts that element's sites, in the structure's order.", "Our list of phases has no other structure of this formula, so none was compared."], "caution": "Some of these results are doubtful; see the notes after them.", "structure": {"cell": {"a": 7.572, "b": 9.507, "c": 9.516, "alpha": 107.5, "beta": 97.12, "gamma": 105.09}, "sites": [["Y", "2i", 0.0284, 0.7153, 0.9142], ["Y", "2i", 0.1125, 0.0387, 0.7597], ["Y", "2i", 0.3475, 0.1246, 0.1645], ["Ni", "1a", 0, 0, 0], ["I", "2i", 0.0875, 0.3737, 0.8141], ["I", "2i", 0.2157, 0.7342, 0.6438], ["I", "2i", 0.2688, 0.0907, 0.4683], ["I", "2i", 0.3632, 0.4612, 0.2773], ["I", "2i", 0.4516, 0.8101, 0.0948]], "relaxed_in": "r²SCAN+rVV10", "before_relaxation": {"source": "a measured one from the Crystallography Open Database", "space_group": "P-1", "cell": {"a": 7.57, "b": 9.49, "c": 9.499, "alpha": 107.54, "beta": 97.06, "gamma": 105.1}, "sites": [["Y", "2i", 0.0282, 0.7143, 0.9134], ["Y", "2i", 0.1132, 0.0392, 0.7591], ["Y", "2i", 0.3478, 0.1258, 0.1655], ["Ni", "1a", 0, 0, 0], ["I", "2i", 0.0875, 0.3744, 0.815], ["I", "2i", 0.2179, 0.7349, 0.6448], ["I", "2i", 0.2672, 0.0909, 0.4688], ["I", "2i", 0.362, 0.4613, 0.2774], ["I", "2i", 0.4516, 0.8113, 0.0948]]}}, "values": {"formation_energy_eV_per_atom": -1.407, "energy_above_hull_meV_per_atom": 0, "cohesive_energy_eV_per_atom": 4.08, "band_gap_eV": 0.6, "gap_is_direct": false, "least_direct_gap_eV": 0.7, "density_g_per_cm3": 5.02, "volume_Å3_per_atom": 36.2, "magnetic_order": "none", "formation_energy_with_spin_orbit_eV_per_atom": -1.391, "band_gap_with_spin_orbit_eV": 0.59, "least_direct_gap_with_spin_orbit_eV": 0.69, "dimensions_of_bonding": 3, "is_polar": false, "nearest_neighbours_Å": {"Y–Ni": 2.63, "Y–I": 3.02}, "neighbours": {"Y1, Y2 and Y3": "1 Ni at 2.63 to 2.66 Å, 5 I at 3.02 to 3.28 Å and 4 Y at 3.66 to 3.84 Å", "Ni": "6 Y (2 at 2.63, 2 at 2.65 and 2 at 2.66 Å) [octahedron]", "I1, I2 and I3": "3 Y at 3.09 to 3.28 Å", "I4": "2 Y at 3.02 and 3.03 Å (75° apart)", "I5": "4 Y (1 at 3.17, 2 at 3.19 and 1 at 3.20 Å)"}, "lowest_mixture_of_other_formulas": [{"formula": "Y7NiI12", "space_group": "R-3", "share_of_atoms": 0.915, "formation_energy_eV_per_atom": -1.419, "structure_is_by_analogy": true}, {"formula": "Y4NiI5", "space_group": "Pmmn", "share_of_atoms": 0.065, "formation_energy_eV_per_atom": -1.242, "structure_is_by_analogy": true}, {"formula": "YNiI", "space_group": "P-3m1", "share_of_atoms": 0.02, "formation_energy_eV_per_atom": -0.963, "structure_is_from": "OQMD"}], "energy_above_that_mixture_meV_per_atom": -8}, "measured": ["Measured at an unlisted temperature: a = 7.570 Å, b = 9.490 Å, c = 9.499 Å, α = 107.54°, β = 97.06° and γ = 105.10° (Steinberg and Meyer, Acta Crystallographica E, 2014; COD 2239531). The relaxed volume is 0.4% larger. In the measured cell, the relaxed fractional coordinates put every atom within 0.02 Å of its measured place.", "Measured: volume 36.06 Å³/atom (293 K, diffraction)."], "notes_on_the_results": {"notes": ["DFT reaches this structure both by itself and after a learned potential has taken the relaxation's first steps. No distortion of lower symmetry was looked for, except any that an order of spins or orbitals brings, so the crystal may be unstable against one.", "With a gap as narrow as this crystal's, r²SCAN+rVV10 can put the wrong valley lowest, as it does in Ge.", "Through its 5 I, Y1 shares edges with 2 Y, and corners with 6 Y (Y–I–Y 74 to 171°). Through its 5 I, Y2 shares edges with 2 Y, and corners with 7 Y (Y–I–Y 73 to 171°). Through its 5 I, Y3 shares edges with 3 Y, and corners with 5 Y (Y–I–Y 73 to 170°). That count leaves out Ni.", "The formation energy is relative to hcp Y (ferromagnetic in r²SCAN+rVV10, unlike the real metal; the moments lower that metal by about 40 meV per Y atom), ferromagnetic fcc Ni and solid I₂.", "The relaxed crystal is itself among the listed phases, one from the Materials Project, and the Materials Project or the COD lists a sample in its space group.", "No lower state came from starting with parallel or opposed spins.", "The band gap is indirect, from the zone-boundary point k = (0.5, 0, −0.5) to the zone-boundary point k = (0, 0, 0.5). The least direct gap lies at the zone-boundary point k = (0.5, −0.5, 0). Here k is in the reciprocal axes of the conventional cell.", "At its size, the gap in r²SCAN+rVV10 is typically 20 to 40% too narrow, by our tests, and can be under half the real one."]}, "run_times": {"relaxation_and_ground_state": ["Our DFT code, r²SCAN+rVV10 single point, 13 runs: from 10 s (17 atoms, 36 k-points) to 41 s (34 atoms, 18 k-points, spin-polarised, light settings) on 16 vCPUs (AMD EPYC), summing to 5.8 min.", "Our DFT code, r²SCAN+rVV10 relaxation, 3 runs (17 atoms): from 17 s (18 k-points, 5 steps) to 51 s (36 k-points, 6 steps) on 16 vCPUs (AMD EPYC), summing to 95 s.", "Our DFT code, r²SCAN+rVV10 single point with band energies, 3 runs (17 atoms, 36 k-points): from 15 s (bands at 15 k-points) to 39 s (bands at 150 k-points) on 16 vCPUs (AMD EPYC), summing to 78 s.", "Our DFT code, r²SCAN+rVV10+SOC single point with band energies (17 atoms, 36 k-points, bands at 11 k-points): 41 s on 16 vCPUs (AMD EPYC).", "Together these used 2.5 vCPU-hours."]}}